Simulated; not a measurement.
{"material": "amorphous SiO₂/largely crystalline HfO₂ with an oxide layer of 75% Pm and 25% Sn", "family": "dipole layers between amorphous silica and largely crystalline hafnia", "design": {"dopant": "Sn", "codopant": "Pm", "share": 75}, "added_cations_1e14_per_cm2": {"Pm": 5.44, "Sn": 1.81}, "method": "Learned potentials made this structure. NEP89 quenched the two films, and PET-MAD relaxed them, and then, with every mass set to 25 u, melted the middle of the stack at 5000 K, held it at 3200 K for 4.5 ps, cooled it to 1400 K in 9 ps and then to 100 K, and relaxed it. r²SCAN in our DFT code at 500 eV (PAW, Γ point, dipole correction) then relaxed it for up to 12 steps, towards 0.12 eV/Å. Atoms tagged 0 stayed where the potentials put them, and those tagged 2 moved as one body. The undoped stacks' and crystalline oxides' values were calculated beforehand in our DFT code, with the same PAW files. A threshold shift is the vacuum step of a blank, which is the same stack with a layer of HfO₂, less this stack's. The learned potential is poor for open 4f shells, so it melted La in place of Pm, and only the DFT relaxation tells the two apart. There Pm is trivalent, with its 4f electrons held in the core, so their levels are left out of the gap.", "check_against_measurements": "This method missed its check: for six elements, differences between mean shifts were 0.32 V off, where 0.25 was allowed and predicting no change gives 0.44. That supports a large change's direction, and not its size. The other quantities are unchecked. No measured shift was compared for Pm. No measured shift was compared for Sn.", "limits": "There is no silicon channel, gate metal or fixed charge, and the layer was put at the interface by hand. The potentials have no explicit long-range electrostatics. PET-MAD's energies favour large dipoles more than r²SCAN's do, so it probably exaggerates differences between layers. The slab's free faces can set its gap. The melt's height is fixed by an assumed volume for each oxide, which the added thickness mostly repeats.", "note": "This is one small glass. Its step scatters from glass to glass by 0.6 to 1.2 V, depending on the layer, so only the mean of many is a prediction. A state's shares are as our DFT code divides it among the atoms, and another division would give other shares.", "caution": "Some of these results are doubtful; see the notes after them.", "zero_of_the_shifts": "The blank only adds HfO₂ to HfO₂, which should shift nothing, yet its vacuum step lies 0.26 ± 0.05 V from that of the stack with no layer, for an unknown cause. So the zero of these shifts is unsure by about that much, and those from the blank were mostly more negative than the measured ones.", "threshold_shift_of_all_cells_V": {"mean": -0.425, "standard_error": 0.08, "cells": 123, "mean_from_the_stack_with_no_layer": -0.168}, "r2SCAN": {"vacuum_step_hafnia_less_silica_eV": -0.479, "slab_gap_eV": 1.378, "highest_filled_state_shares": {"O": 0.95, "Si": 0.0, "Hf": 0.02, "Pm": 0.02, "Sn": 0.01}, "lowest_empty_state_shares": {"O": 0.55, "Si": 0.06, "Hf": 0.0, "Pm": 0.01, "Sn": 0.38}, "threshold_shift_V": -0.666, "largest_force_left_eV_per_angstrom": 1.313, "dopants": {"Pm": {"effective_coordination_number": 5.66, "oxygen_bond_angstrom": 2.376, "share_of_its_oxygens_on_Si": 0.38, "share_of_its_oxygens_on_Hf": 0.66}, "Sn": {"effective_coordination_number": 4.76, "oxygen_bond_angstrom": 2.042, "share_of_its_oxygens_on_Si": 0.4, "share_of_its_oxygens_on_Hf": 0.5}}, "Si_O_Si_bridges": 43, "oxygens_on_one_Si": 11, "O_O_bonds": 0}, "structure_from_the_learned_potentials": {"cell_angstrom": [10.5, 10.5, 29.0], "elements": "O O O O O O O O O Si O O Si Si O Si Si Si O O O O O O O Si O O O O O Si O O O O O O O O O O Si Si Si O Si O O O Si O O O Si Si O O Si Si Si O Si O Si Si O O Si O Si Si O Hf O O Hf Hf Hf O O Hf Hf O O O O Hf O O O O Hf Hf Hf Hf Hf O O O O Hf Hf O O O Hf O Hf O O O Hf Hf O O Hf O O Hf O Hf O O O Hf Hf O O O O O O Hf O O O O O O O O O O Pm O O Pm Sn O O O O O Sn Pm O O O Pm O O Pm O Pm", "tags": "011011101101010001010010001001110010000111001101111111010001000001001111211122121221111211221111112221122222122211212222221212211111221222121111111111111111111111111", "positions_angstrom": [[2.528, 2.356, 7.59], [2.526, 8.242, 10.619], [9.802, 0.034, 10.437], [9.384, 2.866, 5.317], [7.247, 4.325, 14.758], [8.69, 3.725, 12.099], [9.922, 6.17, 12.284], [5.701, 1.542, 7.975], [0.729, 4.069, 11.812], [1.502, 7.369, 9.742], [9.777, 0.232, 5.586], [1.327, 5.91, 10.336], [1.121, 2.605, 8.364], [9.766, 0.378, 12.009], [4.651, 5.591, 5.047], [5.046, 5.304, 8.201], [5.757, 1.38, 6.362], [10.454, 9.636, 9.304], [10.267, 6.33, 7.402], [6.426, 2.644, 12.777], [6.161, 8.542, 7.704], [0.676, 4.146, 8.207], [5.911, 7.8, 13.601], [8.3, 8.687, 6.035], [2.06, 7.514, 8.188], [2.782, 2.344, 5.971], [2.868, 0.258, 11.01], [6.246, 7.569, 5.262], [6.214, 5.723, 7.17], [0.039, 8.086, 9.778], [1.506, 10.066, 8.966], [10.436, 5.329, 11.05], [2.756, 3.814, 5.283], [6.211, 10.37, 5.888], [7.213, 2.405, 10.18], [10.495, 1.789, 7.522], [9.468, 9.701, 8.041], [2.093, 6.323, 5.878], [4.251, 1.66, 5.749], [4.173, 9.393, 9.014], [1.202, 2.28, 9.922], [6.076, 8.331, 10.55], [6.706, 8.83, 6.208], [8.045, 3.649, 5.903], [2.832, 9.661, 9.866], [4.51, 0.735, 12.937], [3.29, 5.213, 5.866], [4.116, 6.442, 15.19], [0.385, 1.502, 12.293], [4.797, 6.666, 9.054], [3.836, 1.371, 11.671], [5.492, 4.018, 9.062], [8.274, 1.049, 12.211], [9.208, 5.694, 18.037], [1.117, 7.121, 6.916], [7.699, 2.561, 11.75], [1.428, 1.684, 5.322], [7.371, 4.934, 5.075], [9.78, 4.975, 8.169], [1.272, 2.584, 11.515], [6.162, 5.963, 5.564], [6.855, 2.518, 5.927], [9.676, 9.382, 6.47], [8.59, 4.231, 7.343], [10.389, 1.69, 5.89], [5.357, 8.238, 9.113], [3.717, 4.89, 7.396], [0.492, 8.458, 6.225], [5.377, 7.437, 15.144], [9.42, 5.153, 9.747], [5.796, 2.441, 9.364], [6.017, 3.889, 13.776], [3.516, 9.14, 23.953], [10.444, 9.602, 18.606], [7.003, 2.651, 19.262], [6.316, 0.96, 15.535], [1.767, 2.739, 23.523], [1.768, 7.988, 23.52], [4.743, 1.851, 16.178], [7.019, 6.699, 23.889], [1.496, 0.373, 18.184], [3.516, 5.324, 22.422], [5.267, 7.987, 23.521], [10.308, 8.074, 19.97], [5.026, 0.588, 17.934], [2.907, 1.115, 15.985], [3.436, 5.546, 20.324], [0.021, 0.074, 22.422], [0.103, 0.298, 20.352], [1.386, 8.469, 15.582], [0.015, 3.89, 23.946], [5.266, 9.454, 22.133], [1.863, 1.557, 19.771], [9.948, 9.148, 14.903], [3.536, 4.354, 18.607], [8.75, 6.742, 19.774], [0.528, 6.972, 16.525], [7.075, 7.88, 19.142], [0.018, 6.7, 23.889], [3.519, 1.45, 23.895], [1.768, 4.203, 22.131], [5.376, 6.959, 19.81], [1.859, 7.013, 19.803], [8.77, 9.458, 22.129], [1.77, 1.477, 21.941], [8.771, 6.729, 21.935], [8.767, 2.737, 23.516], [0.018, 9.142, 23.947], [8.577, 1.585, 19.817], [7.014, 3.888, 23.942], [5.264, 1.475, 21.935], [7.018, 1.448, 23.886], [5.314, 1.479, 19.712], [0.168, 4.221, 18.474], [5.267, 6.726, 21.937], [1.288, 3.145, 14.529], [5.266, 2.738, 23.516], [8.767, 4.207, 22.128], [8.773, 1.478, 21.933], [0.017, 5.323, 22.421], [1.77, 6.725, 21.937], [7.018, 0.072, 22.42], [1.778, 5.601, 18.277], [3.517, 3.891, 23.948], [1.92, 3.021, 18.088], [7.016, 5.324, 22.42], [3.517, 0.073, 22.426], [8.808, 0.318, 18.34], [1.46, 8.139, 18.13], [7.071, 5.622, 20.338], [10.046, 3.269, 16.825], [3.466, 0.373, 20.31], [1.77, 9.452, 22.129], [8.769, 7.99, 23.517], [6.938, 0.318, 20.36], [3.517, 6.698, 23.892], [0.018, 1.449, 23.892], [5.265, 4.205, 22.126], [0.027, 5.504, 20.288], [7.018, 9.14, 23.946], [3.71, 2.841, 19.89], [10.333, 2.748, 19.744], [2.815, 2.615, 12.037], [8.008, 9.454, 15.032], [9.725, 4.761, 14.111], [5.34, 5.07, 12.88], [1.268, 5.498, 15.49], [6.425, 10.272, 13.572], [6.614, 6.68, 11.982], [5.048, 5.763, 18.295], [4.728, 1.872, 10.413], [9.929, 9.617, 12.953], [3.662, 7.995, 19.525], [6.583, 6.959, 16.148], [1.027, 2.0, 16.101], [2.92, 4.812, 14.063], [9.502, 8.519, 17.188], [9.667, 7.036, 15.064], [4.899, 3.396, 17.43], [3.114, 9.405, 17.054], [5.027, 8.942, 15.739], [4.763, 3.336, 14.699], [7.158, 9.478, 17.096], [10.489, 0.39, 15.712], [6.9, 4.933, 17.084]]}, "structure_after_r2SCAN": {"cell_angstrom": [10.5, 10.5, 29.0], "elements": "O O O O O O O O O Si O O Si Si O Si Si Si O O O O O O O Si O O O O O Si O O O O O O O O O O Si Si Si O Si O O O Si O O O Si Si O O Si Si Si O Si O Si Si O O Si O Si Si O Hf O O Hf Hf Hf O O Hf Hf O O O O Hf O O O O Hf Hf Hf Hf Hf O O O O Hf Hf O O O Hf O Hf O O O Hf Hf O O Hf O O Hf O Hf O O O Hf Hf O O O O O O Hf O O O O O O O O O O Pm O O Pm Sn O O O O O Sn Pm O O O Pm O O Pm O Pm", "tags": "011011101101010001010010001001110010000111001101111111010001000001001111211122121221111211221111112221122222122211212222221212211111221222121111111111111111111111111", "positions_angstrom": [[2.528, 2.356, 7.59], [2.475, 8.169, 10.666], [9.97, 0.391, 10.208], [9.384, 2.866, 5.317], [7.442, 4.611, 14.422], [9.013, 3.771, 11.738], [9.169, 6.328, 11.989], [5.701, 1.542, 7.975], [0.77, 4.345, 11.891], [1.37, 7.412, 9.74], [9.777, 0.232, 5.586], [0.91, 6.018, 10.337], [1.121, 2.605, 8.364], [9.899, 0.553, 11.802], [4.651, 5.591, 5.047], [5.046, 5.304, 8.201], [5.757, 1.38, 6.362], [10.561, 9.792, 9.226], [10.267, 6.33, 7.402], [6.673, 2.884, 12.465], [6.161, 8.542, 7.704], [0.676, 4.146, 8.207], [6.18, 8.175, 13.162], [8.3, 8.687, 6.035], [2.06, 7.514, 8.188], [2.782, 2.344, 5.971], [3.026, 0.226, 11.179], [6.246, 7.569, 5.262], [6.214, 5.723, 7.17], [0.016, 8.293, 9.803], [1.689, 10.104, 9.027], [10.003, 5.258, 11.014], [2.756, 3.814, 5.283], [6.211, 10.37, 5.888], [7.357, 2.498, 9.913], [10.495, 1.789, 7.522], [9.468, 9.701, 8.041], [2.093, 6.323, 5.878], [4.251, 1.66, 5.749], [4.39, 9.299, 9.385], [1.233, 2.43, 9.948], [6.613, 8.077, 10.375], [6.706, 8.83, 6.208], [8.045, 3.649, 5.903], [2.925, 9.607, 10.029], [4.502, 1.161, 13.166], [3.29, 5.213, 5.866], [4.327, 6.651, 14.356], [0.442, 1.702, 12.27], [4.838, 6.639, 9.111], [3.884, 1.493, 11.73], [5.411, 4.001, 9.082], [8.378, 1.193, 11.976], [8.738, 5.8, 17.575], [1.117, 7.121, 6.916], [7.897, 2.684, 11.425], [1.428, 1.684, 5.322], [7.371, 4.934, 5.075], [9.78, 4.975, 8.169], [1.29, 2.832, 11.52], [6.162, 5.963, 5.564], [6.855, 2.518, 5.927], [9.676, 9.382, 6.47], [8.59, 4.231, 7.343], [10.389, 1.69, 5.89], [5.52, 8.135, 9.138], [3.717, 4.89, 7.396], [0.492, 8.458, 6.225], [5.452, 7.72, 14.677], [9.152, 5.221, 9.61], [5.826, 2.448, 9.328], [6.299, 4.198, 13.377], [3.259, 9.47, 23.317], [10.276, 9.921, 18.043], [6.778, 2.977, 18.548], [6.442, 1.248, 15.126], [1.51, 3.07, 22.886], [1.511, 8.319, 22.884], [4.701, 2.069, 15.437], [6.762, 7.03, 23.253], [1.232, 0.825, 17.488], [3.259, 5.655, 21.786], [5.01, 8.318, 22.885], [10.064, 8.37, 19.336], [4.934, 0.846, 17.284], [2.876, 1.306, 15.513], [3.17, 5.869, 19.654], [-0.236, 0.405, 21.786], [-0.107, 0.649, 19.713], [1.459, 8.938, 15.098], [-0.242, 4.22, 23.31], [5.009, 9.785, 21.497], [1.644, 1.92, 19.195], [9.924, 9.493, 14.578], [3.322, 4.651, 17.954], [8.476, 7.054, 19.184], [0.775, 7.348, 15.954], [6.853, 8.224, 18.542], [-0.239, 7.031, 23.253], [3.262, 1.78, 23.259], [1.511, 4.534, 21.495], [5.16, 7.247, 19.192], [1.649, 7.339, 19.219], [8.512, 9.789, 21.493], [1.512, 1.808, 21.305], [8.514, 7.06, 21.299], [8.51, 3.068, 22.879], [-0.239, 9.472, 23.311], [8.32, 1.874, 19.18], [6.757, 4.218, 23.306], [5.007, 1.806, 21.299], [6.761, 1.779, 23.25], [5.098, 1.805, 19.059], [-0.134, 4.604, 17.922], [5.01, 7.057, 21.301], [1.552, 3.451, 14.339], [5.008, 3.069, 22.88], [8.51, 4.537, 21.492], [8.516, 1.809, 21.297], [-0.24, 5.654, 21.784], [1.513, 7.056, 21.301], [6.76, 0.402, 21.784], [1.522, 5.978, 17.59], [3.26, 4.221, 23.312], [1.665, 3.372, 17.53], [6.759, 5.654, 21.784], [3.26, 0.403, 21.79], [8.589, 0.57, 17.72], [1.388, 8.594, 17.642], [6.796, 5.932, 19.694], [9.976, 3.742, 16.113], [3.2, 0.688, 19.577], [1.513, 9.783, 21.493], [8.512, 8.321, 22.881], [6.683, 0.658, 19.706], [3.26, 7.029, 23.256], [-0.239, 1.779, 23.256], [5.008, 4.535, 21.49], [-0.16, 5.85, 19.639], [6.761, 9.47, 23.31], [3.514, 3.179, 19.255], [10.013, 3.076, 19.064], [2.89, 2.817, 11.866], [7.966, 9.663, 14.556], [9.932, 4.92, 14.145], [6.013, 5.376, 12.235], [1.492, 5.959, 14.739], [6.607, 10.694, 13.209], [7.17, 6.922, 11.934], [4.811, 6.05, 17.642], [4.935, 1.798, 10.516], [10.013, 9.697, 12.567], [3.512, 8.335, 18.912], [6.596, 7.224, 15.7], [1.04, 2.227, 15.808], [3.013, 5.064, 13.512], [9.497, 8.805, 16.576], [9.781, 7.166, 14.669], [4.605, 3.623, 16.721], [3.102, 9.835, 16.723], [4.944, 9.153, 15.304], [4.903, 3.767, 14.09], [7.018, 9.715, 16.588], [10.33, 0.846, 15.068], [6.655, 5.137, 16.638]]}, "notes_on_the_results": {"known_limit": "Where our DFT code holds a lanthanide's 4f shell in the core, it uses pslibrary's PAW files with an added f projector. That projector was set by agreement with VASP, so a repeat in VASP isn't wholly independent. "}, "run_times": ["melt and quench of 2 cells with the learned potential PET-MAD, 64 runs (165 atoms): 2,199 to 6,314 s each on 4 vCPUs (AMD EPYC, Intel Xeon).", "r²SCAN relaxation in our DFT code, 126 runs (165 atoms): 157 to 1,215 s each on 16 vCPUs (AMD EPYC, Intel Xeon).", "HSE06 single point in our DFT code, 4 runs (165 atoms): 413 to 1,012 s each on 16 vCPUs (AMD EPYC, Intel Xeon)."]}